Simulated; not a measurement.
{"formula": "Na2SrUTe4", "space_group": "I-4m2", "property": "orbital make-up of the electronic states", "method": {"name": "r²SCAN+rVV10, with Löwdin's projections of the states", "program": "our DFT code", "known_error": "In our tests on 61 crystals, our DFT code and VASP agreed within 0.05 eV on a centre and 1 point on a share nine times in ten, but another choice of orbitals often changes a share by 10 to 60% of itself, and typically moves a centre by 0.1 eV, or by 0.3 for an early metal's d and 0.7 for a metal's p."}, "notes": ["Our DFT code projects the states on free atoms' orbitals, made orthogonal by Löwdin's method, and our own script averages over energy, so counts and shares are approximate.", "A shell's centre is the mean energy of the middle 80% of its filled states, over all its element's atoms, and its marks are the means around their 10% and 90% points. Its count includes its share of the bonds, so a formally empty shell has one too.", "Energies are from the valence-band top, and states are counted down to −12 eV, or −17 for U 6d, Te 5s and Te 5p. A shell may have gaps between its marks, so its centre is a mean and needn't be a level. Weight in a distant band can pull a mark far out, and the centre too.", "In reality the 5f states of U are much changed by spin–orbit coupling and by correlation, which are left out, so their figures are only a rough guide.", "The shares of the highest filled and the lowest empty state are means over any states that are degenerate with them. Those within 0.3 eV can differ, since a flatter band nearby can outweigh that state.", "The rest of the states lies in shells that aren't named, such as most elements' outer s, or in no orbital, as between the atoms. Most metals' empty p shells aren't projected on, so their neighbours' counts and shares take in part of that weight.", "The empty d shell of Sr is projected on for the shares, and not for the counts.", "The d shells of Sr and U are wide enough to take in part of the neighbours' states, so their weight in the filled states can be too high.", "These states are calculated without spin–orbit coupling, which would split Te 5p.", "The remaining notes are on the crystal's structure and ground state.", "A partly filled 5f shell has several states in r²SCAN, and a calculation can end in one that is up to 0.1 eV per atom above the lowest, with another gap and another ranking of the magnetic orders.", "The ground state's moments on uranium are the spins alone, without the orbital moments that spin–orbit coupling brings. The real moments on uranium, and their order, may be quite different, or they may vanish.", "With moments on an open 5f shell, the gap in r²SCAN+rVV10 was typically one to two thirds of HSE06's in our tests, both without spin–orbit coupling, which may narrow them.", "With spin–orbit coupling a gap in r²SCAN+rVV10 is usually too narrow, so it needn't be nearer the real one than the gap without.", "r²SCAN+rVV10 can choose the wrong magnetic order, or give one to a crystal that really has none."], "caution": "The crystal's structure or ground state is in some doubt; see the notes after the results.", "values": {"filled_shells": {"U 6d": {"electrons_per_atom": 2.4, "centre_eV": null, "lower_mark_eV": null, "upper_mark_eV": -1.3}, "U 5f": {"electrons_per_atom": 3.0, "centre_eV": -0.59, "lower_mark_eV": -1.5, "upper_mark_eV": -0.1}, "Te 5s": {"electrons_per_atom": 1.7, "centre_eV": -10.09, "lower_mark_eV": -10.4, "upper_mark_eV": -9.8}, "Te 5p": {"electrons_per_atom": 4.9, "centre_eV": -1.64, "lower_mark_eV": -2.8, "upper_mark_eV": -0.7}}, "shares_within_0.3_eV_of_the_valence_band_top_percent": {"U 5f": 73, "Te 5p": 24, "U 6d": 1, "Sr 4d": 1, "the rest": 1}, "shares_within_0.3_eV_of_the_conduction_band_bottom_percent": {"U 5f": 66, "Te 5p": 26, "Sr 4d": 4, "U 6d": 1, "Te 5s": 1, "the rest": 2}, "shares_of_the_highest_filled_state_percent": {"U 5f": 69, "Te 5p": 29, "Sr 4d": 1, "the rest": 1}, "shares_of_the_lowest_empty_state_percent": {"U 5f": 70, "Te 5p": 21, "Sr 4d": 5, "U 6d": 2, "the rest": 2}}, "structure": {"cell": {"a": 6.374, "c": 13.067}, "sites": [["Na", "2a", 0, 0, 0], ["Na", "2c", 0, 0.5, 0.25], ["Sr", "2b", 0, 0, 0.5], ["U", "2d", 0, 0.5, 0.75], ["Te", "4e", 0, 0, 0.2484], ["Te", "4f", 0, 0.5, 0.5208]], "relaxed_in": "r²SCAN+rVV10", "starting_structure": "a calculated one from the Alexandria database"}, "ground_state": {"method": "r²SCAN+rVV10", "program": "our DFT code", "energy_above_hull_meV_per_atom": 48, "magnetic_order": "antiferromagnetic"}, "notes_on_the_results": {"notes": ["Part of U 6d lies far down, among the s bands, which pull its lower mark down to −10.0 eV, and can pull its centre too, which comes out at −2.96 eV, so neither is given as a value.", "The remaining notes are on the crystal's structure and ground state.", "In its magnetic order, a distortion strains the crystal by up to 0.2%, which is averaged out in the structure that is given."]}, "run_times": {"this_property": ["Our DFT code, r²SCAN+rVV10 single point with density of states, 2 runs (16 atoms, 5×5×5 k-mesh, 10×10×10 k-mesh for the density of states, spin-polarised): 25 to 37 min each on 16 vCPUs (Intel Xeon).", "Of these, the runs added for the analysis of the shells (methods run: r²SCAN+rVV10) used 9.9 vCPU-hours.", "Of these, the runs added for the analysis of the band edges (methods run: r²SCAN+rVV10) used 6.7 vCPU-hours.", "A calculation may also rest on runs that weren't added for it."]}}